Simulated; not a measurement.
{"material": "amorphous SiO₂/largely crystalline HfO₂ with an oxide layer of 75% Ti and 25% Mo", "family": "dipole layers between amorphous silica and largely crystalline hafnia", "design": {"dopant": "Ti", "codopant": "Mo", "share": 25}, "added_cations_1e14_per_cm2": {"Mo": 1.81, "Ti": 5.44}, "method": "Learned potentials made this structure. NEP89 quenched the two films, and PET-MAD relaxed them, and then, with every mass set to 25 u, melted the middle of the stack at 5000 K, held it at 3200 K for 4.5 ps, cooled it to 1400 K in 9 ps and then to 100 K, and relaxed it. r²SCAN at 500 eV (PAW, Γ point, dipole correction) then relaxed it for up to 12 steps, towards 0.12 eV/Å. Atoms tagged 0 stayed where the potentials put them, and those tagged 2 moved as one body. The undoped stacks' and crystalline oxides' values were calculated beforehand in the DFT code, with the same PAW files. A threshold shift is the vacuum step of a blank, which is the same stack with a layer of HfO₂, less this stack's.", "check_against_measurements": "This method missed its check: for six elements, differences between mean shifts were 0.32 V off, where 0.25 was allowed and predicting no change gives 0.44. That supports a large change's direction, and not its size. The other quantities are unchecked. No measured shift was compared for Mo. Measured with Ti alone, in other stacks: about +0.25 V for 1 nm of its oxide (Maeng et al., Applied Physics Letters 96, 082905, 2010).", "limits": "There is no silicon channel, gate metal or fixed charge, and the layer was put at the interface by hand. The potentials have no explicit long-range electrostatics. PET-MAD's energies favour large dipoles more than r²SCAN's do, so it probably exaggerates differences between layers. The slab's free faces can set its gap. The melt's height is fixed by an assumed volume for each oxide, which the added thickness mostly repeats.", "note": "This is one small glass. Its step scatters from glass to glass by 0.6 to 1.2 V, depending on the layer, so only the mean of many is a prediction. A state's shares are as the DFT code divides it among the atoms, and another division would give other shares.", "zero_of_the_shifts": "The blank only adds HfO₂ to HfO₂, which should shift nothing, yet its vacuum step lies 0.26 ± 0.05 V from that of the stack with no layer, for an unknown cause. So the zero of these shifts is unsure by about that much, and those from the blank were mostly more negative than the measured ones. This layer's mean shift is negative from the blank and positive from the stack with no layer, so the calculation doesn't show which way it moves a threshold.", "threshold_shift_of_all_cells_V": {"mean": -0.128, "standard_error": 0.061, "cells": 125, "mean_from_the_stack_with_no_layer": 0.131}, "r2SCAN": {"vacuum_step_hafnia_less_silica_eV": -1.836, "slab_gap_eV": 2.079, "highest_filled_state_shares": {"Si": 0.0, "O": 0.95, "Hf": 0.05, "Ti": 0.0, "Mo": 0.0}, "lowest_empty_state_shares": {"Si": 0.0, "O": 0.37, "Hf": 0.03, "Ti": 0.07, "Mo": 0.52}, "threshold_shift_V": 0.003, "largest_force_left_eV_per_angstrom": 0.109, "dopants": {"Mo": {"effective_coordination_number": 4.7, "oxygen_bond_angstrom": 1.851, "share_of_its_oxygens_on_Si": 0.18, "share_of_its_oxygens_on_Hf": 0.55}, "Ti": {"effective_coordination_number": 4.72, "oxygen_bond_angstrom": 1.904, "share_of_its_oxygens_on_Si": 0.32, "share_of_its_oxygens_on_Hf": 0.64}}, "Si_O_Si_bridges": 42, "oxygens_on_one_Si": 12, "O_O_bonds": 0}, "structure_from_the_learned_potentials": {"cell_angstrom": [10.5, 10.5, 30.0], "elements": "Si O O O O Si O Si O O O O O O O O Si O O O O Si Si O Si Si Si Si O O O O O O O O O Si O O O Si Si O O O Si O Si Si Si Si O O Si O O O O O O O Si Si O O Si Si O Si O O Hf O O O Hf O O Hf O Hf Hf Hf O O O Hf Hf Hf O O O O O O O O O O O Hf O Hf Hf O O O Hf Hf O Hf O Hf O O O O O Hf Hf O O O O O Hf O O O O Hf Hf O Hf O O O O O O O Hf Hf O O O Ti O Ti O O O O Ti Ti O O O O O O O Mo O Ti Mo O Ti O", "tags": "11111001100110100000000001110111011111111100100110011011011010110000000121211111112121121212121212212222112111111121222221222111221221112222122211111111111111111111111111", "positions_angstrom": [[2.645, 9.882, 11.222], [5.628, 3.758, 11.417], [4.282, 3.688, 18.721], [2.62, 8.28, 11.009], [4.0, 0.01, 10.612], [8.188, 0.898, 7.086], [1.486, 5.811, 5.437], [3.376, 0.963, 13.676], [0.149, 7.583, 11.099], [5.612, 6.841, 7.433], [10.018, 4.666, 8.696], [8.038, 3.288, 10.104], [6.037, 2.554, 20.23], [2.063, 1.444, 8.057], [8.802, 9.246, 10.596], [3.98, 1.221, 6.108], [5.26, 0.381, 6.679], [0.76, 6.857, 7.752], [5.217, 0.581, 8.279], [10.128, 4.132, 6.19], [8.543, 2.496, 7.412], [6.962, 6.324, 8.232], [1.515, 7.2, 6.346], [6.756, 0.891, 6.274], [4.861, 9.972, 9.387], [1.63, 6.995, 11.12], [9.317, 2.358, 10.619], [8.04, 1.659, 13.153], [9.312, 0.175, 6.111], [2.567, 10.417, 12.75], [7.687, 5.218, 11.829], [9.973, 5.313, 13.045], [3.102, 7.544, 6.56], [10.181, 9.516, 12.931], [6.499, 2.078, 13.195], [2.033, 6.329, 12.557], [6.257, 9.423, 10.002], [8.825, 4.39, 17.295], [1.444, 0.01, 10.356], [10.214, 1.638, 9.458], [6.496, 5.424, 9.516], [5.289, 3.094, 12.878], [1.259, 4.335, 6.15], [4.125, 8.691, 8.694], [1.678, 5.848, 9.972], [7.865, 5.227, 7.366], [2.407, 1.551, 6.426], [8.55, 7.539, 12.587], [8.492, 5.983, 12.974], [0.943, 5.465, 8.573], [9.067, 4.085, 7.445], [7.736, 9.175, 9.404], [3.988, 2.114, 12.74], [0.387, 9.993, 7.976], [9.554, 8.526, 11.816], [10.047, 3.706, 16.507], [1.448, 0.438, 5.73], [10.475, 0.89, 15.5], [0.907, 3.357, 14.061], [7.754, 7.709, 8.664], [10.374, 3.223, 11.516], [8.077, 10.421, 8.431], [6.951, 4.39, 10.684], [10.203, 3.716, 13.058], [0.643, 8.482, 5.793], [5.111, 9.277, 6.354], [0.287, 9.986, 6.352], [4.492, 8.036, 7.238], [2.027, 2.975, 5.693], [0.948, 0.635, 8.977], [1.867, 4.512, 7.653], [8.908, 2.93, 13.679], [8.472, 9.676, 23.025], [5.925, 8.669, 16.546], [4.591, 9.669, 24.511], [1.158, 7.957, 14.727], [10.073, 1.013, 20.388], [3.708, 0.974, 18.815], [6.038, 9.692, 20.355], [7.428, 7.261, 15.682], [6.374, 8.163, 14.14], [5.012, 7.876, 20.446], [0.637, 0.915, 24.122], [2.192, 9.757, 19.143], [7.357, 0.927, 22.742], [8.711, 6.167, 20.87], [6.154, 6.18, 20.804], [5.888, 0.922, 24.135], [4.33, 4.589, 15.957], [3.229, 6.16, 23.031], [0.883, 2.681, 20.679], [1.782, 9.662, 24.549], [0.72, 9.686, 20.629], [4.591, 6.164, 24.513], [3.593, 6.096, 20.701], [1.784, 6.16, 24.55], [2.477, 1.56, 14.891], [7.036, 6.176, 24.563], [1.786, 2.661, 24.549], [6.23, 7.503, 18.773], [4.641, 4.42, 22.548], [0.639, 7.913, 24.126], [4.637, 0.917, 22.55], [0.638, 4.412, 24.125], [2.321, 2.655, 19.192], [8.715, 7.881, 18.974], [4.594, 2.672, 24.504], [3.478, 5.862, 17.572], [5.075, 4.42, 20.486], [10.177, 7.944, 20.424], [6.515, 4.601, 18.974], [4.858, 0.878, 20.458], [3.792, 8.119, 13.504], [10.272, 4.348, 20.499], [9.884, 0.927, 22.538], [3.561, 2.654, 20.921], [9.888, 7.921, 22.542], [4.641, 7.912, 22.553], [9.841, 9.676, 24.496], [5.888, 4.422, 24.137], [8.474, 6.176, 23.031], [1.431, 4.479, 18.989], [7.359, 7.924, 22.745], [7.037, 2.673, 24.557], [7.034, 9.674, 24.554], [8.665, 9.642, 20.898], [2.236, 6.31, 19.16], [3.484, 9.704, 20.855], [2.11, 0.912, 22.734], [9.843, 6.17, 24.504], [8.9, 2.694, 20.929], [8.472, 2.677, 23.026], [3.227, 9.663, 23.032], [0.765, 6.227, 20.683], [7.698, 9.638, 19.117], [8.175, 0.381, 14.124], [9.886, 4.424, 22.542], [2.115, 7.911, 22.741], [7.359, 4.429, 22.747], [2.111, 4.412, 22.736], [8.205, 5.882, 17.079], [9.845, 2.672, 24.498], [5.89, 7.92, 24.14], [3.227, 2.664, 23.027], [7.834, 5.837, 14.413], [2.761, 5.485, 15.074], [4.444, 0.237, 14.739], [9.63, 9.94, 14.653], [2.216, 2.542, 17.03], [4.671, 7.351, 17.311], [6.348, 1.017, 18.36], [3.659, 7.884, 15.878], [5.65, 6.004, 16.278], [8.584, 1.323, 11.65], [0.747, 2.492, 15.664], [3.369, 1.08, 16.539], [9.128, 4.635, 18.88], [1.131, 7.974, 18.827], [7.594, 3.223, 17.226], [1.137, 0.984, 18.962], [8.886, 8.64, 15.648], [2.58, 10.149, 17.042], [4.987, 2.614, 16.654], [2.511, 7.072, 14.206], [8.945, 0.548, 18.789], [4.993, 8.898, 14.863], [6.091, 2.774, 18.18], [4.996, 4.068, 14.146], [7.604, 6.168, 19.35], [3.71, 8.082, 18.868]]}, "structure_after_r2SCAN": {"cell_angstrom": [10.5, 10.5, 30.0], "elements": "Si O O O O Si O Si O O O O O O O O Si O O O O Si Si O Si Si Si Si O O O O O O O O O Si O O O Si Si O O O Si O Si Si Si Si O O Si O O O O O O O Si Si O O Si Si O Si O O Hf O O O Hf O O Hf O Hf Hf Hf O O O Hf Hf Hf O O O O O O O O O O O Hf O Hf Hf O O O Hf Hf O Hf O Hf O O O O O Hf Hf O O O O O Hf O O O O Hf Hf O Hf O O O O O O O Hf Hf O O O Ti O Ti O O O O Ti Ti O O O O O O O Mo O Ti Mo O Ti O", "tags": "11111001100110100000000001110111011111111100100110011011011010110000000121211111112121121212121212212222112111111121222221222111221221112222122211111111111111111111111111", "positions_angstrom": [[2.647, 9.846, 11.192], [5.692, 3.814, 11.477], [4.633, 3.636, 18.466], [2.654, 8.249, 10.982], [3.992, 0.006, 10.602], [8.188, 0.898, 7.086], [1.486, 5.811, 5.437], [3.495, 0.89, 13.58], [0.211, 7.563, 11.14], [5.612, 6.841, 7.433], [10.018, 4.666, 8.696], [8.027, 3.237, 10.086], [6.338, 2.478, 20.074], [2.063, 1.444, 8.057], [8.81, 9.198, 10.61], [3.98, 1.221, 6.108], [5.26, 0.381, 6.679], [0.76, 6.857, 7.752], [5.217, 0.581, 8.279], [10.128, 4.132, 6.19], [8.543, 2.496, 7.412], [6.962, 6.324, 8.232], [1.515, 7.2, 6.346], [6.756, 0.891, 6.274], [4.861, 9.972, 9.387], [1.686, 6.952, 11.122], [9.322, 2.339, 10.599], [8.111, 1.656, 13.16], [9.312, 0.175, 6.111], [2.595, 10.364, 12.728], [7.856, 5.184, 11.76], [10.096, 5.265, 13.068], [3.102, 7.544, 6.56], [10.213, 9.502, 12.945], [6.579, 2.074, 13.19], [2.138, 6.227, 12.511], [6.262, 9.429, 10.008], [9.11, 4.321, 17.168], [1.438, -0.013, 10.351], [10.21, 1.625, 9.437], [6.522, 5.426, 9.527], [5.347, 3.067, 12.893], [1.259, 4.335, 6.15], [4.125, 8.691, 8.694], [1.695, 5.825, 9.961], [7.865, 5.227, 7.366], [2.407, 1.551, 6.426], [8.645, 7.491, 12.629], [8.61, 5.922, 12.953], [0.943, 5.465, 8.573], [9.067, 4.085, 7.445], [7.742, 9.172, 9.408], [4.091, 2.044, 12.649], [0.387, 9.993, 7.976], [9.597, 8.5, 11.824], [10.356, 3.693, 16.381], [1.448, 0.438, 5.73], [10.647, 0.855, 15.453], [1.053, 3.217, 13.915], [7.754, 7.709, 8.664], [10.392, 3.222, 11.458], [8.077, 10.421, 8.431], [6.999, 4.387, 10.679], [10.297, 3.666, 13.014], [0.643, 8.482, 5.793], [5.111, 9.277, 6.354], [0.287, 9.986, 6.352], [4.492, 8.036, 7.238], [2.027, 2.975, 5.693], [0.948, 0.635, 8.977], [1.867, 4.512, 7.653], [9.003, 2.914, 13.668], [8.817, 9.59, 22.874], [5.998, 8.573, 16.41], [4.936, 9.584, 24.36], [1.222, 7.683, 14.722], [10.393, 0.921, 20.231], [4.022, 0.895, 18.668], [6.365, 9.584, 20.238], [7.524, 7.162, 15.627], [6.459, 7.988, 14.046], [5.34, 7.785, 20.298], [0.982, 0.829, 23.971], [2.491, 9.673, 19.01], [7.702, 0.842, 22.59], [9.017, 6.094, 20.722], [6.467, 6.094, 20.652], [6.234, 0.836, 23.984], [4.416, 4.401, 16.084], [3.574, 6.074, 22.88], [1.204, 2.569, 20.552], [2.127, 9.576, 24.398], [1.043, 9.614, 20.492], [4.936, 6.078, 24.361], [3.91, 6.002, 20.579], [2.128, 6.074, 24.398], [2.666, 1.501, 14.83], [7.381, 6.09, 24.412], [2.131, 2.575, 24.397], [6.527, 7.411, 18.602], [4.986, 4.334, 22.396], [0.984, 7.827, 23.975], [4.982, 0.832, 22.399], [0.983, 4.327, 23.974], [2.634, 2.564, 19.061], [9.016, 7.791, 18.818], [4.939, 2.586, 24.353], [3.626, 5.77, 17.496], [5.394, 4.341, 20.32], [10.464, 7.868, 20.272], [6.853, 4.481, 18.845], [5.195, 0.772, 20.294], [3.837, 8.016, 13.414], [10.589, 4.244, 20.357], [10.229, 0.841, 22.387], [3.896, 2.599, 20.749], [10.234, 7.835, 22.391], [4.986, 7.826, 22.402], [10.186, 9.59, 24.345], [6.233, 4.336, 23.986], [8.819, 6.09, 22.879], [1.737, 4.383, 18.914], [7.704, 7.838, 22.594], [7.382, 2.588, 24.406], [7.379, 9.588, 24.403], [8.993, 9.556, 20.747], [2.495, 6.239, 19.1], [3.808, 9.64, 20.704], [2.455, 0.827, 22.583], [10.188, 6.085, 24.352], [9.217, 2.608, 20.766], [8.817, 2.591, 22.875], [3.572, 9.578, 22.881], [1.051, 6.151, 20.585], [8.008, 9.555, 18.967], [8.234, 0.395, 14.163], [10.231, 4.338, 22.39], [2.46, 7.825, 22.59], [7.704, 4.343, 22.595], [2.456, 4.326, 22.584], [8.419, 5.788, 16.982], [10.19, 2.586, 24.347], [6.235, 7.834, 23.988], [3.572, 2.578, 22.876], [7.915, 5.729, 14.37], [2.873, 5.311, 15.07], [4.586, 0.145, 14.606], [9.673, 9.938, 14.656], [2.608, 2.565, 16.893], [4.857, 7.257, 17.179], [6.672, 0.876, 18.298], [3.78, 7.7, 15.758], [5.791, 5.848, 16.259], [8.642, 1.297, 11.66], [1.003, 2.419, 15.551], [3.687, 0.984, 16.408], [9.452, 4.584, 18.739], [1.407, 7.902, 18.704], [7.944, 3.095, 17.102], [1.451, 0.911, 18.793], [8.928, 8.625, 15.649], [2.891, 10.056, 16.911], [5.36, 2.402, 16.536], [2.615, 6.88, 14.2], [9.278, 0.438, 18.629], [5.049, 8.745, 14.675], [6.439, 2.641, 18.033], [5.01, 3.939, 14.209], [7.909, 6.081, 19.189], [3.981, 7.984, 18.768]]}, "run_times": ["melt and quench of 2 cells with the learned potential PET-MAD, 64 runs (170 atoms): 2,052 to 5,872 s each on 4 vCPUs (AMD EPYC, Intel Xeon).", "r²SCAN relaxation, 127 runs (170 atoms): 117 to 719 s each on 16 vCPUs (AMD EPYC, Intel Xeon).", "HSE06 single point, 4 runs (170 atoms): 478 to 1,026 s each on 16 vCPUs (AMD EPYC, Intel Xeon)."]}